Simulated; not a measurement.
{"formula": "C12H11NO2", "space_group": "P-1", "property": "effective masses", "method": {"name": "r²SCAN+rVV10 without spin–orbit coupling or phonons, as the bare bands' conductivity masses, averaged over each edge's carriers at 300 K", "program": "The DFT code and BoltzTraP2 26.3.1"}, "notes": ["A carrier's mass is the harmonic mean over directions.", "The distance to the next band is the least at one k-point, among the states within 0.1 eV of the edge.", "A density-of-states mass gives the effective density of states at 300 K, and can lie under the conductivity mass where a band isn't parabolic.", "Values are capped at 50 mₑ. A heavier mass is only rough, and the interpolation's noise can make it far too light.", "Coordinates of k are in the reciprocal axes of the conventional cell.", "The remaining notes are on the crystal's structure and ground state.", "In a crystal of molecules, the gap in r²SCAN+rVV10 was typically 35 to 45% narrower than by G₀W₀ in our tests."], "values": {"electron_mass_mₑ": 7.3, "electron_masses_by_direction_mₑ": {"at 5° from [1−10]": 3.4, "at 3° from [110]": 10, "at 2° from the normal to the ab plane": "over 50"}, "electron_density_of_states_mass_mₑ": 6.0, "effective_density_of_conduction_states_at_300_K_per_cm3": 3.7e+20, "conduction_bottom_at": "zone-boundary point k = (0, 0, 0.5)", "distance_to_the_next_conduction_band_eV": 0.33, "hole_mass_mₑ": 9.5, "hole_masses_by_direction_mₑ": {"along a": 3.2, "at 10° from [01−1]": "over 50", "at 22° from the normal to the ac plane": "over 50"}, "hole_density_of_states_mass_mₑ": 12, "effective_density_of_valence_states_at_300_K_per_cm3": 1.1e+21, "valence_top_at": "zone-boundary point k = (0.5, −0.5, 0.5)", "distance_to_the_next_valence_band_eV": 0.19}, "structure": {"cell": {"a": 7.018, "b": 7.445, "c": 10.703, "alpha": 103.54, "beta": 95.48, "gamma": 114.02}, "sites": [["C", "2i", 0.0267, 0.4615, 0.1952], ["C", "2i", 0.0533, 0.3666, 0.288], ["C", "2i", 0.1223, 0.6755, 0.2282], ["C", "2i", 0.1767, 0.4839, 0.4155], ["C", "2i", 0.1998, 0.3705, 0.5035], ["C", "2i", 0.2269, 0.1569, 0.9495], ["C", "2i", 0.2376, 0.7938, 0.3558], ["C", "2i", 0.2648, 0.7001, 0.4488], ["C", "2i", 0.3083, 0.2801, 0.6945], ["C", "2i", 0.3175, 0.4373, 0.628], ["C", "2i", 0.4236, 0.2283, 0.8925], ["C", "2i", 0.4486, 0.6463, 0.7005], ["H", "2i", -0.0216, 0.2002, 0.2643], ["H", "2i", 0.0693, 0.6317, 0.9027], ["H", "2i", 0.0819, 0.0774, 0.8724], ["H", "2i", 0.1095, 0.2037, 0.4648], ["H", "2i", 0.1056, 0.7521, 0.1563], ["H", "2i", 0.2214, 0.2867, 0.0193], ["H", "2i", 0.233, 0.0516, 0.0038], ["H", "2i", 0.304, 0.9601, 0.3824], ["H", "2i", 0.3503, 0.7953, 0.5479], ["H", "2i", 0.4395, 0.1004, 0.8281], ["H", "2i", 0.4327, 0.6796, 0.0298], ["O", "2i", 0.2103, 0.0956, 0.6424], ["O", "2i", 0.4214, 0.3685, 0.8184], ["N", "2i", 0.441, 0.1837, 0.2389]], "relaxed_in": "r²SCAN+rVV10", "starting_structure": "a measured one from the Crystallography Open Database"}, "ground_state": {"method": "r²SCAN+rVV10", "program": "dft", "energy_above_hull_meV_per_atom": 225, "magnetic_order": "none"}, "notes_on_the_results": {"notes": ["Electrons, whose edge lies at the zone-boundary point k = (0, 0, 0.5): 3.35 mₑ at 5° from [1−10], 10.1 at 3° from [110] and 81 at 2° from the normal to the ab plane, with a harmonic mean of 7.33. Their density-of-states mass, with all bands and valleys, is 5.98 mₑ. At the edge's own wavevector, the next band lies 0.46 eV higher. Among the states within 0.1 eV of the edge, that vertical distance falls to about 0.33 eV.", "Holes, whose edge lies at the zone-boundary point k = (0.5, −0.5, 0.5): 3.20 mₑ along a, 400 at 10° from [01−1] and 800 at 22° from the normal to the ac plane, with a harmonic mean of 9.49. Their density-of-states mass, with all bands and valleys, is 12.3 mₑ. At the edge's own wavevector, the next band lies 0.37 eV lower. Among the states within 0.1 eV of the edge, that vertical distance falls to about 0.19 eV.", "The remaining notes are on the crystal's structure and ground state.", "Its volume ends 10% smaller than in the measured structure from which it began. The calculation leaves out thermal and zero-point expansion."], "on_the_method": {"known_error": "We have no test on crystals of molecules or on bands as narrow as its electrons' and holes', whose masses depend strongly on the functional, and whose real carriers often hop as small polarons."}}, "run_times": {"this_property": ["r²SCAN+rVV10 single point with band energies, 5 runs (52 atoms, 24 k-points): from 7 s (bands at 1 k-point) to 49 s (bands at 300 k-points) on 16 vCPUs, summing to 2.0 min.", "BoltzTraP2, band interpolation and Boltzmann transport (52 atoms, 5 bands, 322 irreducible k-points): 2 s on 4 vCPUs (AMD EPYC).", "Together these used 32 vCPU-minutes."]}}